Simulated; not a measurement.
{"formula": "LuH2", "space_group": "Fm-3m", "property": "the elastic constants, and the bulk, shear and Young's moduli, in a hybrid", "method": {"name": "small strains in a hybrid, starting from the crystal as relaxed in HSEsol", "program": "dft", "run_in": "HSEsol", "as_run": ["The DFT code strained the relaxed crystal in HSEsol. Its stresses are corrected for a coarse k-mesh by runs of r²SCAN. r²SCAN has next to no gap there, so that correction is rough."], "in_general": "The crystal is strained slightly along each independent direction, in the hybrid that relaxed it and its own magnetic order. Each cell's atoms are relaxed on a coarse k-mesh, and r²SCAN's change of stress on a fine one corrects for that, except in a magnetic or correlated insulator, or where a strain nearly closes r²SCAN's gap. The moduli are Hill's means at 0 K. The DFT code relaxes the crystal and each strained cell's atoms, and gives the stresses. Our own scripts combine them and fit the constants."}, "caution": "Some of these results are doubtful; see the notes after them.", "values": {"bulk_modulus_in_GPa": 99, "shear_modulus_in_GPa": 67, "Young's_modulus_in_GPa": 163}, "structure": {"cell": {"a": 4.981}, "sites": [["Lu", "4a", 0, 0, 0], ["H", "8c", 0.25, 0.25, 0.25]], "relaxed_in": "HSEsol", "starting_structure": "a measured one from the Crystallography Open Database"}, "notes_on_the_results": {"notes": ["The DFT code strained the relaxed crystal in HSEsol. Its stresses are corrected for a coarse k-mesh by runs of r²SCAN. r²SCAN has next to no gap there, so that correction is rough.", "Elastic constants in GPa (atoms relaxed under strains of about 2%): C₁₁ = 159, C₁₂ = 68.8, C₄₄ = 86.2.", "A polycrystal, by Hill's mean: bulk modulus 99.0 GPa, shear modulus 66.6 GPa, Young's modulus 163 GPa, Poisson's ratio 0.23.", "With 1,000 k-points on the coarse mesh in place of 729, the bulk and shear moduli are 99.0 and 66.4 GPa, and single strains' stiffnesses move by up to 2%.", "Held at the hybrid's lattice and not its own, and with its atoms relaxed, r²SCAN gives a bulk modulus of 99.9 GPa and a shear modulus of 68.1 GPa."], "on_the_method": {"caveats": ["With 1,000 k-points on the coarse mesh in place of 729, the bulk and shear moduli are 99.0 and 66.4 GPa, and single strains' stiffnesses move by up to 2%."]}}, "run_times": {"this_calculation": ["r²SCAN relaxation in a fixed cell for the elastic constants (3 atoms, 21×21×21 k-mesh, 1 step): 4 s on 4 vCPUs (AMD EPYC).", "r²SCAN relaxation in a fixed cell for the elastic constants, 2 runs (3 atoms, 21×21×21 k-mesh, 3 steps): 19 s each on 16 vCPUs (Intel Xeon).", "HSEsol relaxation in a fixed cell for the elastic constants, 2 runs (3 atoms, 9×9×9 k-mesh, 3 steps): 33 to 66 s each on 16 vCPUs.", "r²SCAN single point for the elastic constants, 6 runs (3 atoms): from 3 s (9×9×9 k-mesh) to 25 s (21×21×21 k-mesh) on 4 vCPUs, summing to 65 s.", "HSEsol single point for the elastic constants, 2 runs (3 atoms, 10×10×10 k-mesh): 78 to 79 s each on 16 vCPUs (Intel Xeon).", "Together these used 83 vCPU-minutes."]}}